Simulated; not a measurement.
{"formula": "Th4CmO10", "space_group": "I4/mmm", "property": "band gap", "method": {"name": "HSE06, without phonons or spin–orbit coupling, but for the values that name the coupling", "program": "dft", "known_error": "In our tests on four magnetic dioxides of actinides, HSE06 missed the measured gap by 0.3 eV on average."}, "notes": ["Whether the gap is direct is judged in the zone of the magnetic cell, which is twice as large as the crystal's primitive cell and folds its bands.", "That is with the moments along c, and is only an estimate, since a magnet's band edges may be other states in the two methods.", "The remaining notes are on the crystal's structure and ground state.", "Nearly all the compounds of Cm from which the hull is built are copies of like elements' compounds, so a missing competing phase is likelier than usual.", "A partly filled 5f shell has several states in r²SCAN, and a calculation can end in one that is up to 0.1 eV per atom above the lowest, with another gap and another ranking of the magnetic orders.", "The ground state's moments on curium are the spins alone, without the orbital moments that spin–orbit coupling brings. The real moments on curium, and their order, may be quite different, or they may vanish.", "r²SCAN puts the filled 5f levels of curium too high and the empty ones too low, so the real gap may be much wider than r²SCAN's, as it was by 1.5 to 2 eV in our tests of three dioxides.", "r²SCAN can choose the wrong magnetic order, or give one to a crystal that really has none."], "structure": {"cell": {"a": 3.938, "c": 27.794}, "sites": [["Th", "4e", 0, 0, 0.1994], ["Th", "4e", 0, 0, 0.4019], ["Cm", "2a", 0, 0, 0], ["O", "4d", 0, 0.5, 0.25], ["O", "8g", 0, 0.5, 0.0483], ["O", "8g", 0, 0.5, 0.1489]], "relaxed_in": "r²SCAN", "starting_structure": "a guess, made by putting other elements into another crystal's structure, with its cell estimated from like compounds, by learned potentials and a fit to DFT's volumes"}, "values": {"band_gap_eV": 1.23, "gap_type": "direct", "least_direct_gap_eV": 1.23, "band_gap_with_spin_orbit_eV": 1.26}, "ground_state": {"method": "r²SCAN", "program": "dft", "energy_above_hull_meV_per_atom": 12, "band_gap_eV": 0.36, "band_gap_with_spin_orbit_eV": 0.39, "magnetic_order": "antiferromagnetic"}, "notes_on_the_results": {"notes": ["The gap with spin–orbit coupling is HSE06's, plus the 0.03 eV that the coupling adds to the gap in r²SCAN on this structure.", "The coupling changes the ground state's gap by at most a third, and on average narrows its direct gaps by under a third of the least one, so the bands are taken not to be inverted by it."]}, "run_times": {"this_property": ["HSE06 single point with band energies, 2 runs (30 atoms, 20 k-points, bands at 7 k-points, spin-polarised): 18 to 23 min each on 16 vCPUs (Intel Xeon).", "PBEsol+U single point, 2 runs (30 atoms, 9 k-points, spin-polarised): 64 to 67 s each on 4 vCPUs (Intel Xeon).", "PBEsol+U search for the lowest filling of the orbitals (30 atoms, 9 k-points, spin-polarised, light settings): 28 s on 4 vCPUs (Intel Xeon).", "Together these used 11 vCPU-hours."]}}